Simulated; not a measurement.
{"formula": "Sr2FeHfO6", "space_group": "P4/mmm", "property": "magnetic ground state among collinear orders", "method": {"name": "r²SCAN+U (U = 2.5 eV on Fe)", "program": "dft", "known_error": "On oxides and halides with a U in our tests, it told rightly whether a magnet has a net moment or is an antiferromagnet in 158 of 184, missed measured ordered moments by 0.3 μB on average, and gave an order to 10 of 11 that really have none. Its competing phases and elements may have used any of our builds. Put on one zero, their energies agreed within 0.13 meV per atom in nine of ten, but about one magnetic run in fifty ended in another state."}, "notes": ["The moments are spins alone, and a site's is that within a sphere whose radius is about 0.4 of its atom's shortest bond.", "A label such as O2 counts that element's sites, in the structure's order.", "The values with spin–orbit coupling rest on a further run, with no atom moved and the spins started along c. All the others leave it out.", "The polarisation is averaged over about 0.1 eV."], "caution": "Some of these results are doubtful; see the notes after them.", "values": {"magnetic_order": "ferromagnetic", "kind_of_order_is_decided_in_this_method": true, "net_moment_μB_per_formula_unit": 4.0, "magnetisation_T": 0.36, "site_moments_μB": {"Fe": 3.44, "O2": 0.04}, "spin_polarisation_at_fermi_level_percent": 100, "whole_band_gap_of_the_insulating_spin_eV": 1.4, "with_spin_orbit": {"sizes_of_spin_moments_μB": {"Fe": 3.44}, "net_spin_moment_μB_per_formula_unit": 4.0}, "without_it_on_the_same_k_points": {"sizes_of_spin_moments_μB": {"Fe": 3.44}, "net_spin_moment_μB_per_formula_unit": 4.0}, "list_of_orders": [{"order": "parallel spins", "energy_meV_per_magnetic_atom": 0}, {"order": "spins opposed in none of the Fe–Fe pairs at 4.04 Å and all at 7.84 Å", "energy_meV_per_magnetic_atom": 3.0}, {"order": "spins opposed in 1/4 of the Fe–Fe pairs at 4.04 Å and none at 7.84 Å", "energy_meV_per_magnetic_atom": 17.1}, {"order": "spins opposed in half of the Fe–Fe pairs at 4.04 Å and none at 7.84 Å", "energy_meV_per_magnetic_atom": 80}, {"order": "spins opposed in all of the Fe–Fe pairs at 4.04 Å and none at 7.84 Å", "energy_meV_per_magnetic_atom": 174}]}, "structure": {"cell": {"a": 4.037, "c": 7.838}, "sites": [["Sr", "2g", 0, 0, 0.2326], ["Fe", "1c", 0.5, 0.5, 0], ["Hf", "1d", 0.5, 0.5, 0.5], ["O", "2e", 0, 0.5, 0.5], ["O", "2f", 0, 0.5, 0], ["O", "2h", 0.5, 0.5, 0.236]], "relaxed_in": "r²SCAN+U (U = 2.5 eV on Fe)", "starting_structure": "a calculated one from the Alexandria database"}, "ground_state": {"method": "r²SCAN+U", "program": "dft", "energy_above_hull_meV_per_atom": 45}, "notes_on_the_results": {"notes": ["By their coarse meshes of k-points, the list's energies can be several meV off.", "The pairs that O bridges at over 140° are Fe–O–Fe at 4.04 Å (180°).", "This is the lowest state found from eight collinear starts. The list's distances and energies, per Fe, are from rougher runs with fewer k-points, on the structure relaxed from parallel spins. With the two compared states relaxed and with the full k-points, the best other state lies 11.2 meV per Fe higher. The list leaves out further states, from +106 up.", "The Fe ions lie on a symmetry axis and, by a rough count from the net moment, may have their d level partly filled, and no run started from a Jahn–Teller distortion that alternates from ion to ion. So r²SCAN+U could have missed a gap that needs such a distortion, or an order of the orbitals or charges.", "The electrons with a U may settle in several states, and this is the lowest that a search found in this cell.", "It is a half-metal, with its gap in the minority spin.", "The crystal comes out as a metal with its U, which suits insulators: a U favours moments, and an order of charges or orbitals that would open a gap can be missed."]}}